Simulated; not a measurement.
{"formula": "SrMg5Bi4", "space_group": "P-3m1", "property": "band gap", "method": {"name": "HSE06, without phonons or spin–orbit coupling, but for the values that name the coupling", "program": "dft", "known_error": "In our tests on 56 compounds of Tl, Pb or Bi, HSE06 without spin–orbit coupling missed the measured gap by 0.5 eV on average, and was usually too wide."}, "notes": ["HSE06's band edges were sought on its k-mesh, at points where the ground state's bands lie at or near their edges, and where its own levels pointed to a narrower gap. So a place that symmetry doesn't fix is usually taken from those bands, and is only rough.", "The change that spin–orbit coupling makes to the gap is from HSE06 made self-consistent with it.", "In our tests on 16 gaps under 4 eV, HSE06 with the coupling was 0.2 eV narrower than measured on average, and it can be 1 eV narrower in an ionic crystal.", "Coordinates of k are in the reciprocal axes of the conventional cell."], "caution": "Some of these results are doubtful; see the notes after them.", "structure": {"cell": {"a": 4.723, "c": 15.323}, "sites": [["Sr", "1a", 0, 0, 0], ["Mg", "1b", 0, 0, 0.5], ["Mg", "2d", "1/3", "2/3", 0.1981], ["Mg", "2d", "1/3", "2/3", 0.6747], ["Bi", "2d", "1/3", "2/3", 0.3935], ["Bi", "2d", "1/3", "2/3", 0.8673]], "relaxed_in": "r²SCAN+rVV10", "starting_structure": "a calculated one, made by putting other elements into a structure from the Materials Project or the Crystallography Open Database and relaxing it with the learned potential PET-OMat"}, "values": {"band_gap_eV": 0.59, "gap_type": "indirect", "valence_top_at": "Γ", "conduction_bottom_at": "near k = (0, 0.44, 0.25)", "least_direct_gap_eV": 0.67, "least_direct_gap_at": "Γ", "band_gap_with_spin_orbit_eV": 0.0}, "ground_state": {"method": "r²SCAN+rVV10", "program": "dft", "energy_above_hull_meV_per_atom": 4, "band_gap_eV": 0.57, "band_gap_with_spin_orbit_eV": 0.0, "magnetic_order": "none"}, "notes_on_the_results": {"notes": ["With the coupling, any gap is under 0.05 eV."]}, "run_times": {"this_property": ["HSE06 single point with band energies, 2 runs (10 atoms): 25 s (36 k-points, bands at 3 k-points) and 35 s (72 k-points, bands at 1 k-point) on 16 vCPUs (AMD EPYC).", "HSE06+SOC single point with band energies (10 atoms, 36 k-points, bands at 1 k-point): 2.0 min on 32 vCPUs (AMD EPYC).", "Together these used 79 vCPU-minutes."]}}